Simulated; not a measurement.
{"molecule": "CoCp(CO)(N2)", "what": "How carbonyl(cyclopentadienyl)(dinitrogen)cobalt ionises, takes up an electron and breaks into ions, in the gas", "formula": "C6H5CoN2O", "ligands": {"Cp": "cyclopentadienyl", "CO": "carbonyl", "N2": "dinitrogen"}, "about": "Each species is calculated as one molecule in vacuum, in its lowest form found. Molecules are chosen to fill series, and some have never been made.", "series": ["The ions of MCp(CO)(N2), in the gas", "The ions of CoCp(CO)L (L neutral), in the gas", "Ions by the loss of Cp from MCp(CO)(N2), in the gas", "Ions by the loss of Cp from CoCp(CO)L (L neutral), in the gas", "Ions by the loss of CO from MCp(CO)(N2), in the gas", "Ions by the loss of CO from CoCp(CO)L (L neutral), in the gas", "Ions by the loss of N2 from MCp(CO)(N2), in the gas", "Ions by the loss of L from CoCp(CO)L (L neutral), in the gas"], "method": {"program": "PySCF 2.15.1, with density fitting. Our own code converges most of its orbitals, by direct minimisation, moves the atoms, and does some of its sums in a faster order.", "structures": "Relaxed in ωB97X-D3(BJ) and def2-TZVP (def2-SVP on C and H past 12 atoms), with core potentials beyond Kr, and with diffuse s and p functions for an anion. Differences of its forces gave the harmonic vibrations. Hirshfeld's charges and spins rest on spherical, spin-restricted Hartree–Fock atoms in their ground configurations, with fractional fillings.", "search": "A neutral's shapes, conformers and spins were searched with the learned potential OrbMol-v2, and then with DFT. Each ion was relaxed in its likely spins, first in def2-SVP, from the neutral's structure, from forms that the potential proposed and, with up to 8 atoms, from stretched and bent ones. It's the lowest form that any start reached, even if its bonds changed. Other isomers weren't searched for, and may lie lower. A second search for CoCp(CO)(N2)⁻ started with a neutral ligand pulled off.", "energies": "Differences of single points on those structures, with all electrons and scalar relativity (X2C), in x2c-TZVPPall with diffuse s, p and d functions (on H, x2c-TZVPall with a diffuse s). Each electronic state is the lowest found in ωB97X-D3(BJ), and the other methods start from it. Open shells are unrestricted, and so is a singlet where that was found to lower it. The main method is ωB97M-V, whose VV10 term is added after convergence, and B2GP-PLYP is a double hybrid. Each species has the spin that is lowest in ωB97M-V, unless all three other functionals put another lower. PBE0, and r²SCAN more so, tend to spread a hole or an extra electron too widely, which makes such ions too stable. An anion counts only if it holds its electron, in ωB97M-V and at its own structure, since the energy of one that doesn't depends on the basis.", "shared_terms": "Every method's value includes the same spin–orbit shift, from two-component X2C with Boettger's screening, in a split-valence basis, with 30% exact and 70% non-collinear Slater exchange, whose spin part is scaled where a transition metal's spin would otherwise change. In tests that scaling itself lowered a state by up to 0.14 eV (2% of an ionisation energy), and which states had it isn't recorded. The shift can also miss much of a degenerate level's lowering, which matters most in small radicals of heavy metals. Adiabatic values and thresholds are for 0 K, with the same unscaled zero-point energies. Vertical ones have none. An affinity is positive where the anion lies below the neutral.", "neutrals_whose_search_was_refined_in_PBE0-D3(BJ)_in_dft": ["CoCp(CO)(N2)", "Cp", "CoCp(N2)", "CO", "CoCp(CO)", "N2"]}, "checks_against_measurements": ["On 24 measured vertical ionisation energies of transition metals' compounds (d⁰ and d¹⁰ halides and oxides, metallocenes and two carbonyls), ωB97M-V is off by a mean of 0.22 eV (2.3%), which passes the limit of 5% that was set beforehand, as do its trends. Its mean signed error is -0.7%, and its largest is 0.64 eV. Its differences between related molecules are 32% off, and 27 of the 30 that are clearly not zero have the right sign. The other methods' mean errors are PBE0-D3(BJ) 3.5% on 24, r²SCAN-D4 4.2% on 24, B2GP-PLYP-D3(BJ) 4.2% on 24, CCSD(T) 1.6% on 16.", "On 23 measured adiabatic ionisation energies of transition metals' compounds (small oxides, carbonyls, Cp compounds and three monofluorides), ωB97M-V is off by a mean of 0.22 eV (2.9%), which passes the limit of 5% that was set beforehand, as do its trends. It had no case like this one, so this counts as unchecked.", "On 36 measured adiabatic electron affinities of transition metals' compounds (mostly oxides and carbonyls, with only two halides), ωB97M-V is off by a mean of 0.20 eV (9.8%), which passes the limit of 12% that was set beforehand, as do its trends. It had no case like this one, so this counts as unchecked.", "On 14 measured vertical detachment energies (two thirds of them of metal halides' closed-shell anions), ωB97M-V is off by a mean of 0.13 eV (2.7%), but that is too few to judge. It gave no value for 1 more. Its mean signed error is -2.0%, and its largest is 0.22 eV. Its differences between related molecules are 17% off, and 5 of the 5 that are clearly not zero have the right sign. The other methods' mean errors are PBE0-D3(BJ) 11.1% on 14, r²SCAN-D4 15.0% on 14, B2GP-PLYP-D3(BJ) 5.4% on 14, CCSD(T) 1.2% on 14.", "On 16 measured thresholds of dissociative ionisation (of halomethanes, three hydrides and three carbonyls), ωB97M-V is off by a mean of 0.25 eV (2.1%), which passes the limit of 3% that was set beforehand, as do its trends. It had no case like this one, so this counts as unchecked.", "Vertical affinities and the other thresholds have no check of their own."], "check_of_the_search": "120 of these molecules, of up to 25 atoms, were drawn at random and calculated again from other starts, with twice the search. Of 63 main-group ones, 59 kept their ionisation energies and adiabatic affinity within 0.05 eV (about 0.5% of an ionisation energy), and in 1 a value changed by over 0.2 eV or only one search found the ion. Of 57 with a transition metal, 54 kept their ionisation energies and adiabatic affinity within 0.05 eV (about 0.5% of an ionisation energy), and in none a value changed by over 0.2 eV or only one search found the ion.", "check_in_a_second_code": "Psi4 1.11 repeated ωB97M-V's single points for 56 small molecules drawn at random, from its own first guess and with no search for the electronic state. Of 99 adiabatic ionisation energies and affinities, 88 agree within 0.02 eV (about 0.2% of an ionisation energy, or 1% of an affinity), and 9 differ by over 0.1 eV. In 8 of those Psi4's total energies are the higher, as they would be if it stopped in a higher state. The median difference is 0.3 meV. ", "doubts": ["Some of these results are doubtful; see the notes after them."], "ionisation": {"vertical_ionisation_energy": {"eV": {"ωB97M-V": 6.85, "PBE0-D3(BJ)": 6.93, "r²SCAN-D4": 7.14, "B2GP-PLYP-D3(BJ)": 7.89}, "agreement": "They agree on its sign, and span 1.04 eV (15% of ωB97M-V's).", "of_which_eV": {"spin–orbit": 0.0}}, "adiabatic_ionisation_energy": {"eV": {"ωB97M-V": 6.49, "PBE0-D3(BJ)": 6.69, "r²SCAN-D4": 7.03, "B2GP-PLYP-D3(BJ)": 7.64}, "agreement": "They agree on its sign, and span 1.15 eV (18% of ωB97M-V's).", "of_which_eV": {"zero-point": -0.01, "spin–orbit": 0.0}}, "the_ion's_relaxation_from_the_neutral's_structure_in_ωB97M-V_eV": -0.35, "the_orbital_that_is_emptied_in_ωB97M-V": {"percent_on": {"Co 3d": 64, "C 2p": 21, "N 2p": 8}, "rms_radius_Å": 1.5, "without_that_electron_it_is_a": "doublet"}}, "attachment": {"vertical_electron_affinity": {"eV": {"ωB97M-V": 0.04, "PBE0-D3(BJ)": 0.26, "r²SCAN-D4": 0.33, "B2GP-PLYP-D3(BJ)": -1.08}, "agreement": "They disagree on its sign, and span 1.41 eV.", "of_which_eV": {"spin–orbit": 0.0}}, "adiabatic_electron_affinity": {"the_ion_is": "loosely held pieces", "eV": {"ωB97M-V": 0.82, "PBE0-D3(BJ)": 0.66, "r²SCAN-D4": 0.37, "B2GP-PLYP-D3(BJ)": -0.66}, "agreement": "They disagree on its sign, and span 1.48 eV (180% of ωB97M-V's).", "of_which_eV": {"zero-point": 0.16, "spin–orbit": 0.01}}, "anion's_vertical_detachment_energy": {"the_ion_is": "loosely held pieces", "eV": {"ωB97M-V": 1.36, "PBE0-D3(BJ)": 1.3, "r²SCAN-D4": 1.54, "B2GP-PLYP-D3(BJ)": 1.09}, "agreement": "They agree on its sign, and span 0.45 eV (33% of ωB97M-V's).", "of_which_eV": {"spin–orbit": 0.0}}, "the_ion's_relaxation_from_the_neutral's_structure_in_ωB97M-V_eV": -0.61, "the_extra_electron's_orbital_in_the_relaxed_anion_in_ωB97M-V": {"percent_on": {"Co 3d": 66, "Co 4s": 22, "C 2p": 6}, "rms_radius_Å": 1.4, "without_that_electron_it_is_a": "triplet"}, "notes": ["CoCp(CO)(N2)⁻ has 1 stretched or broken Co–N bond (3.95 Å). Without the long bond, its pieces are C6H5CoO (Hirshfeld charge -0.99) and N2 (Hirshfeld charge -0.01).", "A spectrum is unlikely to show the adiabatic value, since that form is so unlike the neutral, and a barrier may lie between them."]}, "breaking": {"a_threshold_is": "The least energy that an electron has to bring, for two parts at rest in their lowest forms. An ion can appear later than that, since no barrier or rate of breaking is calculated, and attachment happens only at the molecule's resonances, which aren't calculated either. A negative threshold means that the step gives out energy. To break a bond into neutrals or an ion pair, an electron usually has to excite the molecule first, which can take several eV more than the energy given. Only the breaks that are listed were calculated, and another, such as one within a ligand or the loss of H2 or HX, may need less.", "breaks": [{"parts": [{"species": "Co(CO)(N2)", "name": "carbonyl(dinitrogen)cobalt", "spins": {"Co(CO)(N2)": "doublet", "Co(CO)(N2)⁺": "triplet", "Co(CO)(N2)⁻": "singlet"}, "in_ωB97M-V_eV": {"adiabatic ionisation energy": 6.5, "adiabatic electron affinity": 0.47}}, {"species": "Cp", "name": "cyclopentadienyl radical", "spins": {"Cp": "doublet", "Cp⁺": "triplet", "Cp⁻": "singlet"}, "in_ωB97M-V_eV": {"adiabatic ionisation energy": 8.32, "adiabatic electron affinity": 1.78}}], "thresholds": [{"bond dissociation energy at 0 K": "CoCp(CO)(N2) → Co(CO)(N2) + Cp", "eV": {"ωB97M-V": 2.94, "PBE0-D3(BJ)": 2.94, "r²SCAN-D4": 3.27, "B2GP-PLYP-D3(BJ)": 3.21}, "agreement": "They agree on its sign, and span 0.33 eV (11% of ωB97M-V's).", "of_which_eV": {"zero-point": -0.22, "spin–orbit": -0.01}}, {"dissociative ionisation": "e⁻ + CoCp(CO)(N2) → Co(CO)(N2)⁺ + Cp + 2 e⁻", "eV": {"ωB97M-V": 9.43, "PBE0-D3(BJ)": 9.67, "r²SCAN-D4": 10.54, "B2GP-PLYP-D3(BJ)": 10.63}, "agreement": "They agree on its sign, and span 1.20 eV (13% of ωB97M-V's).", "of_which_eV": {"zero-point": -0.22, "spin–orbit": -0.01}, "dissociation_energy_of_CoCp(CO)(N2)⁺_into_these_in_ωB97M-V_eV": 2.94}, {"dissociative ionisation": "e⁻ + CoCp(CO)(N2) → Co(CO)(N2) + Cp⁺ + 2 e⁻", "eV": {"ωB97M-V": 11.26, "PBE0-D3(BJ)": 11.18, "r²SCAN-D4": 11.47, "B2GP-PLYP-D3(BJ)": 11.4}, "agreement": "They agree on its sign, and span 0.29 eV (3% of ωB97M-V's).", "of_which_eV": {"zero-point": -0.14, "spin–orbit": -0.01}, "dissociation_energy_of_CoCp(CO)(N2)⁺_into_these_in_ωB97M-V_eV": 4.76}, {"dissociative attachment": "e⁻ + CoCp(CO)(N2) → Co(CO)(N2)⁻ + Cp", "eV": {"ωB97M-V": 2.46, "PBE0-D3(BJ)": 2.24, "r²SCAN-D4": 2.38, "B2GP-PLYP-D3(BJ)": 3.79}, "agreement": "They agree on its sign, and span 1.55 eV (63% of ωB97M-V's).", "of_which_eV": {"zero-point": -0.24, "spin–orbit": 0.0}, "dissociation_energy_of_CoCp(CO)(N2)⁻_into_these_in_ωB97M-V_eV": 3.29}, {"dissociative attachment": "e⁻ + CoCp(CO)(N2) → Co(CO)(N2) + Cp⁻", "eV": {"ωB97M-V": 1.16, "PBE0-D3(BJ)": 1.21, "r²SCAN-D4": 1.58, "B2GP-PLYP-D3(BJ)": 1.38}, "agreement": "They agree on its sign, and span 0.42 eV (36% of ωB97M-V's).", "of_which_eV": {"zero-point": -0.22, "spin–orbit": -0.01}, "dissociation_energy_of_CoCp(CO)(N2)⁻_into_these_in_ωB97M-V_eV": 1.98}, {"ion pair": "e⁻ + CoCp(CO)(N2) → Co(CO)(N2)⁺ + Cp⁻ + e⁻", "eV": {"ωB97M-V": 7.65, "PBE0-D3(BJ)": 7.93, "r²SCAN-D4": 8.85, "B2GP-PLYP-D3(BJ)": 8.79}, "agreement": "They agree on its sign, and span 1.20 eV (16% of ωB97M-V's).", "of_which_eV": {"zero-point": -0.22, "spin–orbit": -0.01}}]}, {"parts": [{"species": "CoCp(N2)", "name": "(cyclopentadienyl)(dinitrogen)cobalt", "spins": {"CoCp(N2)": "triplet", "CoCp(N2)⁺": "quartet", "CoCp(N2)⁻": "doublet"}, "in_ωB97M-V_eV": {"adiabatic ionisation energy": 6.77, "adiabatic electron affinity": 0.37}}, {"species": "CO", "name": "carbon monoxide", "spins": {"CO": "singlet", "CO⁺": "doublet"}, "in_ωB97M-V_eV": {"adiabatic ionisation energy": 14.21}, "notes": ["No form of CO⁻ was found that holds its electron and lies less than 1 eV above CO, in ωB97X-D3(BJ) and without zero-point energy."]}], "thresholds": [{"bond dissociation energy at 0 K": "CoCp(CO)(N2) → CoCp(N2) + CO", "eV": {"ωB97M-V": 0.94, "PBE0-D3(BJ)": 1.17, "r²SCAN-D4": 1.78, "B2GP-PLYP-D3(BJ)": 1.99}, "agreement": "They agree on its sign, and span 1.05 eV (112% of ωB97M-V's).", "of_which_eV": {"zero-point": -0.14, "spin–orbit": 0.0}}, {"dissociative ionisation": "e⁻ + CoCp(CO)(N2) → CoCp(N2)⁺ + CO + 2 e⁻", "eV": {"ωB97M-V": 7.71, "PBE0-D3(BJ)": 8.04, "r²SCAN-D4": 8.98, "B2GP-PLYP-D3(BJ)": 9.34}, "agreement": "They agree on its sign, and span 1.63 eV (21% of ωB97M-V's).", "of_which_eV": {"zero-point": -0.14, "spin–orbit": -0.01}, "dissociation_energy_of_CoCp(CO)(N2)⁺_into_these_in_ωB97M-V_eV": 1.21}, {"dissociative ionisation": "e⁻ + CoCp(CO)(N2) → CoCp(N2) + CO⁺ + 2 e⁻", "eV": {"ωB97M-V": 15.15, "PBE0-D3(BJ)": 15.15, "r²SCAN-D4": 15.61, "B2GP-PLYP-D3(BJ)": 16.01}, "agreement": "They agree on its sign, and span 0.86 eV (6% of ωB97M-V's).", "of_which_eV": {"zero-point": -0.14, "spin–orbit": 0.0}, "dissociation_energy_of_CoCp(CO)(N2)⁺_into_these_in_ωB97M-V_eV": 8.66}, {"dissociative attachment": "e⁻ + CoCp(CO)(N2) → CoCp(N2)⁻ + CO", "eV": {"ωB97M-V": 0.57, "PBE0-D3(BJ)": 0.7, "r²SCAN-D4": 0.93, "B2GP-PLYP-D3(BJ)": 1.92}, "agreement": "They agree on its sign, and span 1.35 eV (237% of ωB97M-V's).", "of_which_eV": {"zero-point": -0.21, "spin–orbit": -0.01}, "dissociation_energy_of_CoCp(CO)(N2)⁻_into_these_in_ωB97M-V_eV": 1.4}, {"ion pair": "e⁻ + CoCp(CO)(N2) → CoCp(N2)⁻ + CO⁺ + e⁻", "eV": {"ωB97M-V": 14.79, "PBE0-D3(BJ)": 14.68, "r²SCAN-D4": 14.77, "B2GP-PLYP-D3(BJ)": 15.94}, "agreement": "They agree on its sign, and span 1.26 eV (9% of ωB97M-V's).", "of_which_eV": {"zero-point": -0.21, "spin–orbit": -0.01}}]}, {"parts": [{"species": "CoCp(CO)", "name": "carbonyl(cyclopentadienyl)cobalt", "spins": {"CoCp(CO)": "triplet", "CoCp(CO)⁺": "quartet", "CoCp(CO)⁻": "doublet"}, "in_ωB97M-V_eV": {"adiabatic ionisation energy": 7.19, "adiabatic electron affinity": 0.83}}, {"species": "N2", "name": "nitrogen", "spins": {"N2": "singlet", "N2⁺": "doublet"}, "in_ωB97M-V_eV": {"adiabatic ionisation energy": 15.95}, "notes": ["No form of N2⁻ was found that holds its electron and lies less than 1 eV above N2, in ωB97X-D3(BJ) and without zero-point energy."]}], "thresholds": [{"bond dissociation energy at 0 K": "CoCp(CO)(N2) → CoCp(CO) + N2", "eV": {"ωB97M-V": 0.07, "PBE0-D3(BJ)": 0.23, "r²SCAN-D4": 0.76, "B2GP-PLYP-D3(BJ)": 1.09}, "agreement": "They agree on its sign, and span 1.02 eV (1457% of ωB97M-V's).", "of_which_eV": {"zero-point": -0.12, "spin–orbit": 0.0}}, {"dissociative ionisation": "e⁻ + CoCp(CO)(N2) → CoCp(CO)⁺ + N2 + 2 e⁻", "eV": {"ωB97M-V": 7.26, "PBE0-D3(BJ)": 7.5, "r²SCAN-D4": 8.34, "B2GP-PLYP-D3(BJ)": 8.84}, "agreement": "They agree on its sign, and span 1.58 eV (22% of ωB97M-V's).", "of_which_eV": {"zero-point": -0.12, "spin–orbit": 0.0}, "dissociation_energy_of_CoCp(CO)(N2)⁺_into_these_in_ωB97M-V_eV": 0.77}, {"dissociative ionisation": "e⁻ + CoCp(CO)(N2) → CoCp(CO) + N2⁺ + 2 e⁻", "eV": {"ωB97M-V": 16.02, "PBE0-D3(BJ)": 15.96, "r²SCAN-D4": 16.32, "B2GP-PLYP-D3(BJ)": 16.66}, "agreement": "They agree on its sign, and span 0.70 eV (4% of ωB97M-V's).", "of_which_eV": {"zero-point": -0.13, "spin–orbit": 0.0}, "dissociation_energy_of_CoCp(CO)(N2)⁺_into_these_in_ωB97M-V_eV": 9.53}, {"dissociative attachment": "e⁻ + CoCp(CO)(N2) → CoCp(CO)⁻ + N2", "eV": {"ωB97M-V": -0.76, "PBE0-D3(BJ)": -0.58, "r²SCAN-D4": -0.3, "B2GP-PLYP-D3(BJ)": 0.74}, "agreement": "They disagree on its sign, and span 1.50 eV (197% of ωB97M-V's).", "of_which_eV": {"zero-point": -0.18, "spin–orbit": -0.01}, "dissociation_energy_of_CoCp(CO)(N2)⁻_into_these_in_ωB97M-V_eV": 0.06}, {"ion pair": "e⁻ + CoCp(CO)(N2) → CoCp(CO)⁻ + N2⁺ + e⁻", "eV": {"ωB97M-V": 15.19, "PBE0-D3(BJ)": 15.15, "r²SCAN-D4": 15.26, "B2GP-PLYP-D3(BJ)": 16.3}, "agreement": "They agree on its sign, and span 1.15 eV (8% of ωB97M-V's).", "of_which_eV": {"zero-point": -0.19, "spin–orbit": -0.01}}]}], "notes": ["In ωB97M-V the lowest dissociative ionisation here is e⁻ + CoCp(CO)(N2) → CoCp(CO)⁺ + N2 + 2 e⁻, at 7.26 eV. It's the lowest in the other methods too.", "In ωB97M-V the lowest dissociative attachment here is e⁻ + CoCp(CO)(N2) → CoCp(CO)⁻ + N2, at -0.76 eV. It's the lowest in the other methods too."]}, "structures": [{"species": "CoCp(CO)(N2)", "spin": "singlet", "spins_relaxed": ["singlet", "triplet"], "electronic_energies_of_other_low_spins_over_this_one_eV": {"triplet": {"ωB97M-V": 0.11, "PBE0-D3(BJ)": 0.25, "r²SCAN-D4": 0.73, "B2GP-PLYP-D3(BJ)": 1.18}}, "in_ωB97X-D3(BJ)": {"parts": [{"part": "Co", "count": 1, "Hirshfeld_charge_e": 0.01}, {"part": "Cp", "count": 1, "distances_Å": {"Co–C": [2.039, 2.102, 2.104, 2.114, 2.115]}, "Hirshfeld_charge_e": 0.01}, {"part": "CO", "count": 1, "distances_Å": {"Co–C": 1.755}, "Hirshfeld_charge_e": -0.04}, {"part": "N2", "count": 1, "distances_Å": {"Co–N": 1.817}, "Hirshfeld_charge_e": 0.02}], "angles_degrees": {"C–Co–Cp": [132], "C–Co–N": [96], "Cp–Co–N": [132]}, "zero_point_energy_eV": 2.788, "atoms_Å": "Co 0.000 0.000 0.000; C 1.357 -1.433 0.513; C 1.328 -0.470 1.577; C 0.003 -0.432 2.057; C -0.773 -1.423 1.344; C 0.072 -2.071 0.421; H 2.234 -1.692 -0.081; H 2.160 0.149 1.908; H -0.381 0.229 2.835; H -1.832 -1.627 1.500; H -0.203 -2.866 -0.270; C 0.762 0.461 -1.512; O 1.297 0.727 -2.490; N -1.370 1.188 -0.115; N -2.210 1.894 -0.154"}}, {"species": "CoCp(CO)(N2)⁺", "spin": "doublet", "⟨S²⟩_in_ωB97M-V": 0.79, "spins_relaxed": ["doublet", "quartet"], "electronic_energies_of_other_low_spins_over_this_one_eV": {"quartet": {"ωB97M-V": 0.46, "PBE0-D3(BJ)": 0.52, "r²SCAN-D4": 1.01, "B2GP-PLYP-D3(BJ)": 0.88}}, "starts_relaxed": {"by the learned potential": 48, "by DFT": 5}, "in_ωB97X-D3(BJ)": {"parts": [{"part": "Co", "count": 1, "Hirshfeld_charge_e": 0.22, "Hirshfeld_spin": 1.0}, {"part": "Cp", "count": 1, "distances_Å": {"Co–C": [2.057, 2.072, 2.115, 2.133, 2.145]}, "Hirshfeld_charge_e": 0.39, "Hirshfeld_spin": -0.02}, {"part": "CO", "count": 1, "distances_Å": {"Co–C": 1.867}, "Hirshfeld_charge_e": 0.19, "Hirshfeld_spin": 0.01}, {"part": "N2", "count": 1, "distances_Å": {"Co–N": 1.936}, "Hirshfeld_charge_e": 0.19, "Hirshfeld_spin": 0.01}], "angles_degrees": {"C–Co–Cp": [126], "C–Co–N": [100], "Cp–Co–N": [129]}, "zero_point_energy_eV": 2.782, "atoms_Å": "Co 0.000 0.000 0.000; C 1.345 -1.473 0.501; C 1.156 -0.657 1.644; C -0.229 -0.676 1.945; C -0.882 -1.636 1.070; C 0.075 -2.124 0.184; H 2.294 -1.655 -0.007; H 1.916 -0.044 2.131; H -0.717 -0.115 2.744; H -1.944 -1.885 1.079; H -0.089 -2.839 -0.623; C 0.534 0.083 -1.787; O 0.880 0.058 -2.857; N -1.482 1.245 -0.030; N -2.328 1.932 -0.023"}}, {"species": "CoCp(CO)(N2)⁻", "spin": "doublet", "⟨S²⟩_in_ωB97M-V": 0.94, "starts_relaxed": {"by the learned potential": 24, "by DFT": 6}, "in_ωB97X-D3(BJ)": {"parts": [{"part": "Co", "count": 1, "Hirshfeld_charge_e": -0.08, "Hirshfeld_spin": 1.31}, {"part": "Cp", "count": 1, "distances_Å": {"Co–C": [2.204, 2.244, 2.299, 2.371, 2.407]}, "Hirshfeld_charge_e": -0.49, "Hirshfeld_spin": 0.03}, {"part": "CO", "count": 1, "distances_Å": {"Co–C": 1.687}, "Hirshfeld_charge_e": -0.42, "Hirshfeld_spin": -0.34}, {"part": "N2", "count": 1, "distances_Å": {"Co–N": 3.946}, "Hirshfeld_charge_e": -0.01, "Hirshfeld_spin": -0.01}], "angles_degrees": {"C–Co–Cp": [168], "C–Co–N": [66], "Cp–Co–N": [102]}, "zero_point_energy_eV": 2.624, "atoms_Å": "Co 0.000 0.000 0.000; C 1.165 -1.273 1.371; C 0.820 -0.124 2.144; C -0.590 -0.121 2.330; C -1.124 -1.257 1.666; C -0.046 -1.972 1.071; H 2.174 -1.584 1.097; H 1.517 0.621 2.534; H -1.164 0.642 2.859; H -2.181 -1.524 1.603; H -0.129 -2.905 0.510; C -0.313 0.987 -1.332; O -0.577 1.703 -2.237; N -3.032 2.472 0.514; N -2.230 3.138 0.834"}}], "notes_on_the_results": {"doubts": ["ωB97M-V lies 0.34 eV outside the other functionals' range for e⁻ + CoCp(CO)(N2) → CoCp(N2)⁺ + CO + 2 e⁻, so the main value is unsure. In smaller compounds of transition metals where it did so, CCSD(T) usually lay towards the others.", "The double hybrid lies 1.33 eV outside the other functionals' range for e⁻ + CoCp(CO)(N2) → Co(CO)(N2)⁻ + Cp (and over 0.6 eV for the adiabatic ionisation energy, the vertical ionisation energy, the adiabatic electron affinity, the vertical electron affinity and 4 more thresholds). Either side may be wrong, as where one determinant describes a species badly.", "The triplet of CoCp(CO)(N2) lies too close to its singlet to be sure of its spin.", "In the reference determinant of B2GP-PLYP-D3(BJ), CoCp(CO)(N2)⁺ is a mixture of spins (⟨S²⟩ is 0.94, against 0.75 for a pure doublet), which makes B2GP-PLYP-D3(BJ) less sure.", "In PBE0-D3(BJ) and r²SCAN-D4 the first search's form of CoCp(CO)(N2)⁻ is lower than the one given, by up to 0.44 eV.", "In ωB97M-V, CoCp(CO)(N2)⁻ is a mixture of spins (⟨S²⟩ is 0.94, against 0.75 for a pure doublet), and no energy is corrected for that.", "In the reference determinant of B2GP-PLYP-D3(BJ), Co(CO)(N2) is a mixture of spins (⟨S²⟩ is 1.01, against 0.75 for a pure doublet), which makes B2GP-PLYP-D3(BJ) less sure.", "In ωB97M-V, Co(CO)(N2)⁻ is a mixture of spins (⟨S²⟩ is 1.24, against 0.00 for a pure singlet), and no energy is corrected for that.", "In ωB97M-V, CoCp(N2)⁻ is a mixture of spins (⟨S²⟩ is 1.23, against 0.75 for a pure doublet), and no energy is corrected for that.", "The methods disagree on the spin of CoCp(CO)⁺: the doublet is lower in r²SCAN-D4, by up to 0.11 eV. The relaxed CoCp(CO)⁺ is taken as the quartet in every method.", "In ωB97M-V, CoCp(CO)⁻ is a mixture of spins (⟨S²⟩ is 0.94, against 0.75 for a pure doublet), and no energy is corrected for that.", "In B2GP-PLYP-D3(BJ), CoCp(CO)(N2)⁺ at the neutral's structure slid away from the electronic state that it started in.", "In ωB97M-V, CoCp(CO)(N2)⁻ at the neutral's structure is a mixture of spins (⟨S²⟩ is 0.98, against 0.75 for a pure doublet), and no energy is corrected for that.", "In the reference determinant of B2GP-PLYP-D3(BJ), CoCp(CO)(N2) at the anion's structure is a mixture of spins (⟨S²⟩ is 2.31, against 2.00 for a pure triplet), which makes B2GP-PLYP-D3(BJ) less sure.", "In r²SCAN-D4 the vertical affinity is above the adiabatic one, by up to 0.13 eV in electronic energy, which a method's own lowest structures and states couldn't give. These are single points on ωB97X-D3(BJ)'s, so at least one of the two values is poor there."]}, "run_times": ["ωB97X-D3(BJ) relaxations of a neutral species, with its vibrations, and its single points in four functionals and with spin–orbit coupling, and its ions at that structure, its Hartree–Fock orbitals and its dipole in small fields, in PySCF, 3 runs (13 to 15 atoms): 1,262 to 2,075 s each on 8 vCPUs (AMD EPYC, Intel Xeon).", "search over the ions' shapes, conformers and spins, with the learned potential OrbMol-v2, 5 runs (5 to 15 atoms): 21 to 103 s each on 4 vCPUs (AMD EPYC).", "ωB97X-D3(BJ) relaxations of a cation, with its vibrations, and its single points in four functionals and with spin–orbit coupling, in PySCF, 3 runs (13 to 15 atoms): 1,116 to 2,154 s each on 8 vCPUs (AMD EPYC).", "ωB97X-D3(BJ) relaxations of an anion, with its vibrations, and its single points in four functionals and with spin–orbit coupling, in PySCF, 3 runs (13 to 15 atoms): 1,872 to 3,239 s each on 8 vCPUs (AMD EPYC, Intel Xeon).", "ωB97X-D3(BJ) relaxations of an anion, with its vibrations, and its single points in four functionals and with spin–orbit coupling, in PySCF (15 atoms): 1,994 s on 16 vCPUs (AMD EPYC).", "search over shapes, conformers and spins, with the learned potential OrbMol-v2 (5 atoms): 16 s on 4 vCPUs (Intel Xeon).", "ωB97X-D3(BJ) relaxations of a neutral species, with its vibrations, and its single points in four functionals and with spin–orbit coupling, and its ions at that structure, its Hartree–Fock orbitals and its dipole in small fields, in PySCF, 4 runs (2 to 10 atoms): 21 to 926 s each on 4 vCPUs (AMD EPYC, Intel Xeon).", "ωB97X-D3(BJ) relaxations of a cation, with its vibrations, and its single points in four functionals and with spin–orbit coupling, in PySCF, 4 runs (2 to 10 atoms): 26 to 655 s each on 4 vCPUs (AMD EPYC).", "ωB97X-D3(BJ) relaxations of an anion, with its vibrations, and its single points in four functionals and with spin–orbit coupling, in PySCF, 2 runs (5 to 10 atoms): 441 to 1,308 s each on 4 vCPUs (AMD EPYC).", "ωB97X-D3(BJ) relaxations of an anion, in PySCF, 2 runs (2 atoms): 14 s each on 4 vCPUs (AMD EPYC)."]}